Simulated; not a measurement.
{"formula": "Ga", "space_group": "Cmcm", "property": "plasma frequency and Fermi velocity", "method": {"name": "r²SCAN", "program": "The DFT code and BoltzTraP2 26.3.1", "known_error": "In our tests on 28 metals, its plasma frequencies missed the measured ones by 13% in the median and were mostly too high, most of all in the magnets Fe and FeSn, at 1.7 and 2.6 times the measured."}, "notes": ["BoltzTraP2 interpolated the bands from 4901 irreducible k-points. The sums over the Fermi surface are at 300 K, without spin–orbit coupling. The plasma frequency is Drude's, unscreened. All electrons are taken to have one mean free path λ, which isn't calculated. Correlations that make electrons heavier are left out.", "The remaining notes are on the crystal's structure and ground state.", "A real form can lie above another if it is made at high pressure or temperature. DFT can also misrank two forms, as r²SCAN puts rutile above anatase, and hcp Co above bcc."], "caution": "The crystal's structure or ground state is in some doubt; see the notes after the results.", "structure": {"cell": {"a": 10.5, "b": 13.563, "c": 5.126}, "sites": [["Ga", "4c", 0, -0.0132, 0.25], ["Ga", "4c", 0, 0.7848, 0.25], ["Ga", "8f", 0, 0.3938, 0.0006], ["Ga", "8g", 0.1259, 0.2093, 0.25], ["Ga", "8g", 0.2261, 0.5522, 0.25], ["Ga", "8g", 0.2277, 0.8622, 0.25]], "relaxed_in": "r²SCAN", "starting_structure": "a measured one from the Crystallography Open Database"}, "values": {"plasma_frequency_eV": 5.77, "rms_fermi_velocity_1e5_m_per_s": 8.68, "resistivity_times_mean_free_path_1e-16_ohm_m2": 14.0, "lowest_plasma_frequency_eV": 4.38, "highest_plasma_frequency_eV": 7.58, "resistivity_times_mean_free_path_along_best_axis_1e-16_ohm_m2": 9.16, "resistivity_times_mean_free_path_along_worst_axis_1e-16_ohm_m2": 20.5}, "ground_state": {"method": "r²SCAN", "program": "dft", "energy_above_hull_meV_per_atom": 83, "magnetic_order": "none"}, "notes_on_the_results": {"notes": ["The plasma frequency is 7.58 eV along c, 4.82 along a and 4.38 along b, with a root mean square of 5.77. On their own k-mesh, these sums have 0.31 states per eV and atom at the Fermi level.", "The resistivity times λ is 9.16 × 10⁻¹⁶ Ω m² along c, 18.0 along a and 20.5 along b, with a harmonic mean of 14.0.", "The remaining notes are on the crystal's structure and ground state.", "Another structure of this formula, a measured one (COD 9008085) in space group Cmce, lies 82 meV per atom below the crystal."]}, "run_times": {"this_property": ["r²SCAN single point with band energies, 15 runs (20 atoms, 120 k-points): from 11 s (bands at 48 k-points) to 1.9 min (bands at 1,225 k-points) on 16 vCPUs (AMD EPYC), summing to 18 min.", "BoltzTraP2, band interpolation and Boltzmann transport, 5 runs (20 atoms): from 6 s (9 bands, 48 irreducible k-points) to 27 s (11 bands, 1,810 irreducible k-points) on 4 vCPUs (AMD EPYC), summing to 59 s.", "BoltzTraP2, band interpolation and Boltzmann transport (20 atoms, 11 bands, 4,901 irreducible k-points): 95 s on 32 vCPUs (AMD EPYC).", "Together these used 5.8 vCPU-hours."]}}